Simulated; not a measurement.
{"material": "amorphous SiO₂/largely crystalline HfO₂ with an oxide layer of 50% Al and 50% Po", "family": "dipole layers between amorphous silica and largely crystalline hafnia", "design": {"dopant": "Al", "codopant": "Po", "share": 50}, "added_cations_1e14_per_cm2": {"Al": 3.63, "Po": 3.63}, "method": "Learned potentials made this structure. NEP89 quenched the two films, and PET-MAD relaxed them, and then, with every mass set to 25 u, melted the middle of the stack at 5000 K, held it at 3200 K for 4.5 ps, cooled it to 1400 K in 9 ps and then to 100 K, and relaxed it. r²SCAN at 500 eV (PAW, Γ point, dipole correction) then relaxed it for up to 12 steps, towards 0.12 eV/Å. Atoms tagged 0 stayed where the potentials put them, and those tagged 2 moved as one body. The undoped stacks' and crystalline oxides' values were calculated beforehand in the DFT code, with the same PAW files. A threshold shift is the vacuum step of a blank, which is the same stack with a layer of HfO₂, less this stack's.", "check_against_measurements": "This method missed its check: for six elements, differences between mean shifts were 0.32 V off, where 0.25 was allowed and predicting no change gives 0.44. That supports a large change's direction, and not its size. The other quantities are unchecked. Measured with Al alone, in other stacks: +40 mV for each 10¹⁴/cm² (Suarez-Segovia et al., IEEE Electron Device Letters), and +0.12 V for 0.56 nm of its oxide (Zheng et al., IEEE Transactions on Electron Devices, 2022). No measured shift was compared for Po.", "limits": "There is no silicon channel, gate metal or fixed charge, and the layer was put at the interface by hand. The potentials have no explicit long-range electrostatics. PET-MAD's energies favour large dipoles more than r²SCAN's do, so it probably exaggerates differences between layers. The slab's free faces can set its gap. The melt's height is fixed by an assumed volume for each oxide, which the added thickness mostly repeats.", "note": "This is one small glass. Its step scatters from glass to glass by 0.6 to 1.2 V, depending on the layer, so only the mean of many is a prediction. A state's shares are as the DFT code divides it among the atoms, and another division would give other shares.", "zero_of_the_shifts": "The blank only adds HfO₂ to HfO₂, which should shift nothing, yet its vacuum step lies 0.26 ± 0.05 V from that of the stack with no layer, for an unknown cause. So the zero of these shifts is unsure by about that much, and those from the blank were mostly more negative than the measured ones.", "threshold_shift_of_all_cells_V": {"mean": -0.625, "standard_error": 0.078, "cells": 123, "mean_from_the_stack_with_no_layer": -0.358}, "r2SCAN": {"vacuum_step_hafnia_less_silica_eV": 0.084, "slab_gap_eV": 2.512, "highest_filled_state_shares": {"O": 0.95, "Si": 0.0, "Hf": 0.05, "Al": 0.0, "Po": 0.0}, "lowest_empty_state_shares": {"O": 0.45, "Si": 0.03, "Hf": 0.02, "Al": 0.0, "Po": 0.49}, "threshold_shift_V": -1.501, "largest_force_left_eV_per_angstrom": 0.108, "dopants": {"Al": {"effective_coordination_number": 4.22, "oxygen_bond_angstrom": 1.793, "share_of_its_oxygens_on_Si": 0.19, "share_of_its_oxygens_on_Hf": 0.62}, "Po": {"effective_coordination_number": 3.51, "oxygen_bond_angstrom": 2.078, "share_of_its_oxygens_on_Si": 0.5, "share_of_its_oxygens_on_Hf": 0.5}}, "Si_O_Si_bridges": 41, "oxygens_on_one_Si": 15, "O_O_bonds": 0}, "structure_from_the_learned_potentials": {"cell_angstrom": [10.5, 10.5, 29.0], "elements": "O O O O O O Si O O O O O Si Si O O Si O O Si O O Si Si O O O Si O Si Si O O O O O Si O O O Si O O Si Si Si O Si Si Si Si Si O O Si Si O O O O O Si O O Si O O O O O O O Hf O Hf Hf O Hf Hf Hf O Hf O O O O O O O Hf Hf O Hf Hf O O O O Hf O O O Hf O O O O Hf O O O O O Hf O O O Hf Hf Hf O Hf O O O Hf Hf O O O O O O O O O O Hf Hf O O O Hf O O O O O O O O Al O O O O Po O Po O Al O Al Al Po Po", "tags": "1101110100001111010000111111010101100110101000101111100111111001100000012111212122221221212121112122112121121112211121111222212211221222212111221111111111111111111111", "positions_angstrom": [[8.509, 4.598, 10.16], [4.528, 9.369, 13.089], [5.738, 10.232, 6.289], [3.736, 6.654, 14.357], [5.866, 4.921, 13.499], [3.843, 0.367, 11.024], [6.43, 6.566, 7.518], [2.579, 6.915, 11.224], [1.25, 0.537, 7.402], [0.655, 1.933, 5.282], [3.642, 8.702, 6.728], [6.142, 5.999, 9.039], [7.845, 1.803, 14.93], [4.728, 6.209, 9.892], [10.051, 1.355, 9.065], [5.51, 7.716, 16.494], [0.728, 7.141, 7.919], [2.193, 1.657, 9.51], [9.621, 7.134, 5.372], [8.644, 1.46, 8.257], [10.139, 5.967, 7.676], [3.02, 0.403, 5.61], [4.822, 6.194, 13.117], [9.201, 1.056, 12.371], [6.999, 9.173, 12.164], [9.14, 2.42, 11.508], [8.588, 7.651, 10.698], [2.637, 5.294, 11.254], [0.461, 9.756, 5.177], [6.06, 8.866, 13.413], [0.999, 1.764, 8.439], [3.673, 4.949, 10.007], [2.16, 6.698, 7.266], [0.869, 7.449, 9.522], [6.633, 3.347, 11.528], [4.944, 6.432, 6.803], [1.363, 0.512, 5.786], [7.679, 2.341, 9.224], [9.066, 10.324, 11.314], [7.773, 0.113, 8.031], [3.162, 0.331, 9.52], [8.379, 9.39, 5.86], [8.804, 3.142, 14.973], [7.14, 9.61, 6.917], [4.124, 10.233, 6.667], [3.674, 7.267, 7.438], [6.254, 2.415, 14.999], [10.28, 2.947, 6.267], [1.955, 8.217, 10.471], [8.577, 8.868, 11.82], [3.247, 10.091, 12.359], [7.958, 3.102, 10.618], [1.214, 4.619, 11.396], [0.056, 8.493, 7.323], [9.87, 8.713, 5.87], [6.307, 9.201, 16.39], [2.613, 0.518, 13.526], [0.946, 6.335, 13.757], [3.537, 4.982, 12.638], [1.052, 1.29, 15.548], [7.954, 1.141, 13.439], [9.252, 5.818, 6.32], [8.962, 2.128, 6.805], [5.125, 6.576, 11.432], [1.136, 0.305, 14.278], [9.746, 4.379, 5.676], [3.961, 7.389, 9.033], [6.796, 8.162, 7.581], [7.65, 5.815, 6.725], [4.055, 0.388, 8.16], [0.745, 3.134, 7.582], [2.42, 9.395, 9.43], [5.22, 6.646, 22.293], [8.785, 6.927, 20.224], [4.925, 3.536, 16.702], [7.07, 8.244, 19.67], [5.219, 2.762, 23.766], [4.927, 0.69, 18.498], [3.469, 4.058, 23.396], [0.066, 2.934, 16.034], [1.72, 2.762, 23.769], [6.971, 9.309, 23.394], [10.47, 0.279, 22.008], [6.969, 2.808, 21.812], [5.368, 1.674, 20.223], [5.222, 8.014, 23.764], [5.219, 10.454, 23.818], [3.119, 10.204, 18.563], [3.468, 2.807, 21.811], [2.253, 5.125, 14.97], [3.47, 9.308, 23.394], [10.41, 6.803, 18.326], [6.967, 4.058, 23.396], [10.4, 2.998, 19.713], [8.692, 1.625, 20.064], [10.062, 2.157, 17.862], [3.47, 0.28, 22.004], [8.654, 4.239, 19.58], [8.718, 6.644, 22.294], [10.473, 8.059, 21.808], [0.096, 9.996, 18.313], [1.137, 4.402, 19.274], [10.47, 9.306, 23.395], [1.383, 1.601, 20.076], [3.471, 5.531, 22.007], [9.045, 4.823, 17.049], [1.608, 9.346, 20.269], [1.719, 6.644, 22.292], [3.983, 2.149, 17.6], [9.098, 5.241, 12.851], [7.41, 9.317, 17.57], [8.72, 8.013, 23.765], [8.719, 10.455, 23.823], [6.964, 2.922, 19.701], [6.262, 5.136, 16.379], [1.308, 4.392, 16.607], [10.47, 2.806, 21.814], [8.715, 0.481, 18.154], [10.396, 8.329, 19.709], [1.755, 5.875, 18.189], [3.723, 5.08, 17.231], [5.221, 1.395, 22.294], [3.471, 8.057, 21.809], [1.719, 5.204, 23.819], [5.219, 5.204, 23.821], [5.363, 6.116, 18.088], [1.719, 1.394, 22.296], [8.721, 2.763, 23.769], [5.758, 4.199, 18.7], [5.189, 6.88, 20.024], [8.716, 5.204, 23.822], [6.968, 5.53, 22.006], [1.949, 6.893, 20.021], [6.973, 8.059, 21.809], [1.719, 8.012, 23.763], [6.972, 0.282, 22.006], [1.72, 10.454, 23.822], [3.444, 8.49, 19.8], [10.468, 4.058, 23.398], [5.36, 9.391, 19.596], [3.471, 7.478, 18.0], [8.645, 9.464, 19.746], [8.722, 1.396, 22.297], [10.467, 5.53, 22.008], [6.016, 7.261, 13.592], [6.665, 9.417, 14.809], [9.424, 8.352, 13.049], [0.879, 3.827, 14.16], [6.874, 1.606, 18.152], [7.301, 6.704, 18.311], [3.862, 3.666, 14.911], [1.526, 0.186, 19.105], [1.875, 6.831, 16.17], [2.003, 9.158, 11.843], [1.001, 9.224, 14.68], [9.268, 7.182, 15.5], [8.127, 5.482, 15.389], [5.1, 10.218, 16.679], [7.752, 5.918, 11.5], [8.409, 0.874, 16.098], [0.305, 4.901, 12.878], [0.058, 0.858, 13.191], [8.862, 5.794, 18.659], [10.468, 7.774, 14.32], [3.403, 8.2, 15.964], [5.113, 3.077, 13.265]]}, "structure_after_r2SCAN": {"cell_angstrom": [10.5, 10.5, 29.0], "elements": "O O O O O O Si O O O O O Si Si O O Si O O Si O O Si Si O O O Si O Si Si O O O O O Si O O O Si O O Si Si Si O Si Si Si Si Si O O Si Si O O O O O Si O O Si O O O O O O O Hf O Hf Hf O Hf Hf Hf O Hf O O O O O O O Hf Hf O Hf Hf O O O O Hf O O O Hf O O O O Hf O O O O O Hf O O O Hf Hf Hf O Hf O O O Hf Hf O O O O O O O O O O Hf Hf O O O Hf O O O O O O O O Al O O O O Po O Po O Al O Al Al Po Po", "tags": "1101110100001111010000111111010101100110101000101111100111111001100000012111212122221221212121112122112121121112211121111222212211221222212111221111111111111111111111", "positions_angstrom": [[8.538, 4.649, 10.041], [4.611, 9.372, 13.008], [5.738, 10.232, 6.289], [3.818, 6.756, 14.25], [5.922, 4.949, 13.385], [3.885, 0.383, 10.983], [6.43, 6.566, 7.518], [2.623, 6.918, 11.168], [1.25, 0.537, 7.402], [0.655, 1.933, 5.282], [3.642, 8.702, 6.728], [6.142, 5.999, 9.039], [7.928, 1.875, 14.745], [4.737, 6.219, 9.881], [10.055, 1.344, 9.049], [5.51, 7.876, 16.299], [0.728, 7.141, 7.919], [2.193, 1.663, 9.507], [9.621, 7.134, 5.372], [8.644, 1.46, 8.257], [10.139, 5.967, 7.676], [3.02, 0.403, 5.61], [4.896, 6.234, 13.062], [9.283, 1.102, 12.221], [7.064, 9.173, 12.005], [9.223, 2.494, 11.4], [8.632, 7.696, 10.522], [2.672, 5.3, 11.216], [0.461, 9.756, 5.177], [6.16, 8.884, 13.287], [0.999, 1.764, 8.439], [3.722, 4.939, 9.983], [2.16, 6.698, 7.266], [0.876, 7.458, 9.517], [6.696, 3.405, 11.469], [4.944, 6.432, 6.803], [1.363, 0.512, 5.786], [7.682, 2.362, 9.19], [9.112, 10.38, 11.157], [7.773, 0.113, 8.031], [3.163, 0.339, 9.51], [8.379, 9.39, 5.86], [8.87, 3.214, 14.764], [7.14, 9.61, 6.917], [4.124, 10.233, 6.667], [3.674, 7.267, 7.438], [6.339, 2.478, 14.815], [10.28, 2.947, 6.267], [1.978, 8.222, 10.452], [8.648, 8.909, 11.646], [3.314, 10.095, 12.316], [8.003, 3.166, 10.552], [1.25, 4.632, 11.308], [0.056, 8.493, 7.323], [9.87, 8.713, 5.87], [6.322, 9.345, 16.201], [2.695, 0.545, 13.467], [0.992, 6.411, 13.638], [3.572, 5.021, 12.59], [1.07, 1.381, 15.408], [8.029, 1.171, 13.273], [9.252, 5.818, 6.32], [8.962, 2.128, 6.805], [5.167, 6.622, 11.389], [1.184, 0.374, 14.168], [9.746, 4.379, 5.676], [3.961, 7.389, 9.033], [6.796, 8.162, 7.581], [7.65, 5.815, 6.725], [4.055, 0.388, 8.16], [0.745, 3.134, 7.582], [2.412, 9.408, 9.41], [5.24, 6.768, 22.072], [8.8, 7.055, 19.994], [5.037, 3.597, 16.569], [7.085, 8.369, 19.468], [5.239, 2.884, 23.545], [4.954, 0.804, 18.275], [3.489, 4.18, 23.175], [0.104, 3.053, 15.877], [1.74, 2.885, 23.548], [6.991, 9.432, 23.173], [10.49, 0.402, 21.787], [6.989, 2.931, 21.591], [5.405, 1.79, 19.981], [5.242, 8.137, 23.543], [5.239, 10.577, 23.597], [3.131, 10.291, 18.272], [3.488, 2.93, 21.59], [2.363, 5.198, 14.868], [3.49, 9.431, 23.173], [10.439, 6.92, 18.12], [6.987, 4.181, 23.175], [10.428, 3.117, 19.521], [8.682, 1.747, 19.827], [10.084, 2.268, 17.671], [3.49, 0.403, 21.783], [8.678, 4.366, 19.362], [8.738, 6.767, 22.073], [10.493, 8.181, 21.587], [0.106, 10.113, 18.086], [1.157, 4.527, 19.102], [10.49, 9.428, 23.174], [1.401, 1.71, 19.832], [3.491, 5.653, 21.786], [9.117, 4.926, 16.846], [1.631, 9.478, 20.03], [1.739, 6.767, 22.071], [3.979, 2.29, 17.44], [9.152, 5.351, 12.678], [7.386, 9.469, 17.409], [8.74, 8.136, 23.544], [8.739, 10.578, 23.602], [6.988, 3.054, 19.495], [6.338, 5.261, 16.166], [1.37, 4.478, 16.465], [10.49, 2.928, 21.593], [8.743, 0.606, 17.971], [10.412, 8.461, 19.502], [1.767, 5.994, 18.016], [3.8, 5.203, 16.929], [5.241, 1.518, 22.072], [3.491, 8.18, 21.588], [1.739, 5.326, 23.598], [5.239, 5.327, 23.6], [5.395, 6.245, 17.866], [1.739, 1.517, 22.075], [8.741, 2.886, 23.548], [5.77, 4.342, 18.492], [5.226, 7.013, 19.79], [8.736, 5.326, 23.601], [6.988, 5.653, 21.785], [1.976, 7.02, 19.81], [6.993, 8.181, 21.587], [1.739, 8.135, 23.542], [6.992, 0.405, 21.785], [1.74, 10.576, 23.6], [3.461, 8.617, 19.597], [10.488, 4.181, 23.177], [5.364, 9.523, 19.376], [3.505, 7.574, 17.804], [8.663, 9.594, 19.548], [8.742, 1.518, 22.076], [10.487, 5.653, 21.787], [6.137, 7.282, 13.495], [6.785, 9.489, 14.64], [9.534, 8.393, 12.846], [0.958, 3.913, 14.039], [6.864, 1.818, 17.867], [7.335, 6.836, 18.075], [3.942, 3.673, 14.771], [1.553, 0.305, 18.854], [1.909, 6.945, 15.998], [2.075, 9.151, 11.824], [1.04, 9.299, 14.579], [9.251, 7.31, 15.322], [8.166, 5.592, 15.224], [5.126, 10.391, 16.399], [7.818, 5.991, 11.351], [8.458, 0.938, 15.912], [0.35, 4.978, 12.781], [0.155, 0.889, 13.014], [8.888, 5.918, 18.457], [10.517, 7.847, 14.197], [3.414, 8.316, 15.836], [5.167, 3.118, 13.164]]}, "run_times": ["melt and quench of 2 cells with the learned potential PET-MAD, 64 runs (166 atoms): 2,505 to 5,119 s each on 4 vCPUs (AMD EPYC, Intel Xeon).", "r²SCAN relaxation, 127 runs (166 atoms): 404 to 3,787 s each on 16 vCPUs (AMD EPYC, Intel Xeon).", "HSE06 single point, 4 runs (166 atoms): 652 to 1,815 s each on 16 vCPUs (AMD EPYC, Intel Xeon)."]}